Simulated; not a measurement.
{"formula": "ScHfNiCu", "space_group": "F-43m", "property": "relaxed structure and formation energy", "method": {"name": "r²SCAN", "program": "dft", "known_error": "On alloys and other crystals with few anions or none in our tests, it missed measured formation enthalpies by 0.05 eV per atom and volumes by 1.5% on average. Its competing phases and elements may have used any of our builds. Put on one zero, their energies agreed within 0.13 meV per atom in nine of ten, but about one magnetic run in fifty ended in another state."}, "notes": ["A learned potential took the relaxation's first steps, and DFT finished it. No distortion of lower symmetry was looked for, except any that an order of spins or orbitals brings, so the crystal may be unstable against one.", "The values with spin–orbit coupling rest on a further run, with no atom moved. All the others leave it out.", "The hull is built from a list of measured and predicted phases of these elements, in the same method. Most of those were relaxed by a learned potential and then loosely by DFT, which in a few left the potential's cell as it was.", "In our tests the cohesive energies of 22 transition metals missed by 0.4 eV per atom on average, and a compound carries its elements' errors in proportion.", "The states at the Fermi level are averaged over about 0.1 eV.", "Our list of phases has no other structure of this formula, so none was compared."], "structure": {"cell": {"a": 6.378}, "sites": [["Sc", "4a", 0, 0, 0], ["Hf", "4b", 0.5, 0.5, 0.5], ["Ni", "4c", 0.25, 0.25, 0.25], ["Cu", "4d", 0.75, 0.75, 0.75]], "relaxed_in": "r²SCAN", "before_relaxation": {"source": "a calculated one from the Open Quantum Materials Database", "space_group": "F-43m", "cell": {"a": 6.397}, "sites": [["Sc", "4a", 0, 0, 0], ["Hf", "4b", 0.5, 0.5, 0.5], ["Ni", "4c", 0.25, 0.25, 0.25], ["Cu", "4d", 0.75, 0.75, 0.75]]}}, "values": {"formation_energy_eV_per_atom": -0.3, "energy_above_hull_meV_per_atom": 85, "cohesive_energy_eV_per_atom": 5.03, "band_gap_eV": 0.0, "states_at_fermi_level_per_eV_per_atom": 0.6, "unenhanced_sommerfeld_coefficient_mJ_per_K2_per_mol_of_atoms": 1.42, "density_g_per_cm3": 8.85, "volume_Å3_per_atom": 16.21, "magnetic_order": "none", "formation_energy_with_spin_orbit_eV_per_atom": -0.305, "band_gap_with_spin_orbit_eV": 0.0, "states_at_fermi_level_with_spin_orbit_per_eV_per_atom": 0.58, "dimensions_of_bonding": 3, "is_polar": false, "nearest_neighbours_Å": {"Hf–Ni": 2.76, "Sc–Cu": 2.76, "Sc–Ni": 2.76}, "neighbours": {"Sc": "4 Ni at 2.76 Å, 4 Cu at 2.76 Å and 6 Hf at 3.19 Å", "Hf": "4 Ni at 2.76 Å, 4 Cu at 2.76 Å and 6 Sc at 3.19 Å", "Ni": "4 Hf at 2.76 Å, 4 Sc at 2.76 Å and 6 Cu at 3.19 Å", "Cu": "4 Sc at 2.76 Å, 4 Hf at 2.76 Å and 6 Ni at 3.19 Å"}, "lowest_mixture_of_other_formulas": [{"formula": "ScCu", "space_group": "Pm-3m", "share_of_atoms": 0.5, "formation_energy_eV_per_atom": -0.27, "structure_is_from": "the Materials Project"}, {"formula": "HfNi", "space_group": "Cmcm", "share_of_atoms": 0.5, "formation_energy_eV_per_atom": -0.5, "structure_is_from": "the Materials Project"}], "energy_above_that_mixture_meV_per_atom": 85}, "notes_on_the_results": {"notes": ["The formation energy is relative to hcp Sc (ferromagnetic in r²SCAN, unlike the real metal; the moments lower that metal by about 40 meV per Sc atom), hcp Hf, ferromagnetic fcc Ni and fcc Cu.", "No lower state came from starting with parallel or opposed spins. The first, coarse run had moments, which died in the relaxation."]}, "run_times": {"relaxation_and_ground_state": ["The learned potential PET-OMat, first guess at the structure, which DFT may not use (4 atoms): 9 s on 4 vCPUs (AMD EPYC).", "r²SCAN single point, 7 runs: from 5 s (4 atoms, 8×8×8 k-mesh, spin-polarised, light settings) to 39 s (8 atoms, 256 k-points, spin-polarised, light settings) on 4 vCPUs, summing to 88 s.", "r²SCAN relaxation, 3 runs (4 atoms, 4 steps): from 17 s (8×8×8 k-mesh, spin-polarised) to 18 s (15×15×15 k-mesh) on 4 vCPUs (Intel Xeon), summing to 53 s.", "r²SCAN single point with band energies (4 atoms, 9×9×9 k-mesh, bands at 132 k-points): 8 s on 4 vCPUs (AMD EPYC).", "r²SCAN single point with density of states (4 atoms, 13×13×13 k-mesh): 9 s on 4 vCPUs (AMD EPYC).", "r²SCAN+SOC single point with density of states (4 atoms, 13×13×13 k-mesh): 13 s on 16 vCPUs (AMD EPYC).", "Together these used 15 vCPU-minutes."]}}